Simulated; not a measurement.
{"formula": "SrMn3O(PO4)3", "space_group": "P2_1/m", "property": "magnetic ground state among collinear orders", "method": {"name": "r²SCAN+U (U = 1.7 eV on Mn)", "program": "dft", "known_error": "On oxides and halides with a U in our tests, it told rightly whether a magnet has a net moment or is an antiferromagnet in 158 of 184, missed measured ordered moments by 0.3 μB on average, and gave an order to 10 of 11 that really have none. Its competing phases and elements may have used any of our builds. Put on one zero, their energies agreed within 0.13 meV per atom in nine of ten, but about one magnetic run in fifty ended in another state."}, "notes": ["The moments are spins alone, and a site's is that within a sphere whose radius is about 0.4 of its atom's shortest bond.", "A label such as Mn1 counts that element's sites, in the structure's order.", "In our tests on oxides, the gap in r²SCAN with a U missed measured ones by 0.5 eV on average, and was about as often too wide as too narrow."], "caution": "Some of these results are doubtful; see the notes after them.", "values": {"magnetic_order": "antiferromagnetic", "kind_of_order_is_decided_in_this_method": true, "net_moment_μB_per_formula_unit": 0.0, "site_moments_μB": {"Mn1": [3.4, -3.4], "Mn2": [3.37, -3.37], "Mn3": [3.31, -3.31], "O1": [0.04, -0.04], "O2": [0.05, -0.05], "O4": [0.03, -0.03], "O7": [0.06, -0.06]}, "list_of_orders": [{"order": "the ground state's order (spins opposed in none of the Mn1–Mn1 pairs at 3.12 Å, all of the Mn2–Mn3 pairs at 3.78 Å, all of the Mn3–Mn3 pairs at 4.71 Å and all of the Mn2–Mn3 pairs at 4.88 Å)", "energy_meV_per_magnetic_atom": -2.7}, {"order": "spins opposed in none of the Mn1–Mn1 pairs at 3.12 Å, all of the Mn2–Mn3 pairs at 3.78 Å, none of the Mn3–Mn3 pairs at 4.71 Å and none of the Mn2–Mn3 pairs at 4.88 Å", "energy_meV_per_magnetic_atom": -2.7}, {"order": "spins opposed in none of the Mn1–Mn1 pairs at 3.12 Å, none of the Mn2–Mn3 pairs at 3.78 Å, all of the Mn3–Mn3 pairs at 4.71 Å and all of the Mn2–Mn3 pairs at 4.88 Å", "energy_meV_per_magnetic_atom": -1.7}, {"order": "parallel spins", "energy_meV_per_magnetic_atom": 0}, {"order": "spins opposed in all of the Mn1–Mn1 pairs at 3.12 Å, all of the Mn2–Mn3 pairs at 3.78 Å, all of the Mn3–Mn3 pairs at 4.71 Å and all of the Mn2–Mn3 pairs at 4.88 Å", "energy_meV_per_magnetic_atom": 11.3}]}, "structure": {"cell": {"a": 7.44, "b": 6.25, "c": 10.416, "beta": 97.62}, "sites": [["Sr", "2e", 0.3401, 0.25, 0.8025], ["Mn", "2a", 0, 0, 0], ["Mn", "2e", 0.3182, 0.25, 0.2171], ["Mn", "2e", 0.7718, 0.25, 0.4293], ["P", "2e", 0.223, 0.25, 0.485], ["P", "2e", 0.6772, 0.25, 0.1068], ["P", "2e", 0.7745, 0.25, 0.7499], ["O", "2e", 0.0453, 0.25, 0.396], ["O", "2e", 0.1074, 0.25, 0.0884], ["O", "2e", 0.3826, 0.25, 0.404], ["O", "2e", 0.4841, 0.25, 0.0409], ["O", "2e", 0.6551, 0.25, 0.253], ["O", "2e", 0.8188, 0.25, 0.6118], ["O", "2e", 0.9507, 0.25, 0.844], ["O", "4f", 0.218, 0.5491, 0.9233], ["O", "4f", 0.2465, 0.058, 0.5815], ["O", "4f", 0.345, 0.5571, 0.2212]], "relaxed_in": "r²SCAN+U (U = 1.7 eV on Mn)", "starting_structure": "a guess, made by putting other elements into a known structure and scaling its cell"}, "ground_state": {"method": "r²SCAN+U", "program": "dft", "energy_above_hull_meV_per_atom": 5}, "notes_on_the_results": {"notes": ["By their coarse meshes of k-points, the list's energies can be several meV off.", "Spins are parallel out to 3.43 Å, and opposed in all of the Mn2–Mn3 pairs at 3.78 Å and in all of the Mn3–Mn3 pairs at 4.71 Å.", "This is the lowest state found from 36 collinear starts. The list's distances and energies, per Mn, are from rougher runs with fewer k-points, on the structure relaxed from parallel spins. With the full k-points, and relaxed only where that promised a gain, this state lies 2.7 meV per Mn below parallel spins. Relaxing this order promised next to no gain, so its structure is the one to which the parallel start relaxed. The list leaves out further states, from −1.4 up.", "The electrons with a U may settle in several states, and this is the lowest that a search found in this cell."]}}